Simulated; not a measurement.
{"series": "Capture at the (+2/+1) level of Cd_Ga in wurtzite GaN, alone and with a neighbouring defect", "what_changes": "the neighbour", "about": "These values are gathered from the members' own records, and the series may have further members that aren't given here. A pair of members is compared in the methods that have both. The methods disagree on it if two put it in opposite orders, each by more than any stated margin, and it's otherwise too close to tell if one is within that margin. Signs are counted likewise. A percentage is null where the mean size is within the margin. Agreement between methods doesn't show that they're right.", "quantities": [{"quantity": "the level above the valence band, in eV", "methods_and_checks": ["DFT, in supercells of 120 to 224 sites, with the screened hybrid HSE06, r²SCAN with 1/ε∞ of exact exchange (DD-r²SCAN), the middle-range hybrid HISS and plain r²SCAN. Each has its own band edges and its own curves, along the line between the two charges' minima. A small v is a vacancy. HSE06's levels passed their lab check, missing 55 measured ones, mostly in Si, Ge and GaN, by 0.13 eV on average (10% of the gap), while HISS's and r²SCAN's failed it. HSE06's differences within a host missed by 0.14 eV, nearly their own mean size, its only three in oxides were about 0.4 eV too shallow, and no gate oxide or silicon nitride was checked."], "members": [{"member": "Cd_Ga–v_Ga", "note": "Its own record has further notes. It's outside the gap in r²SCAN. The search for starts, in HSE06 or r²SCAN, met a state well under its own lowest Cd_Ga–v_Ga(+2), at this charge or another, in which the host had rearranged further or another defect had formed. That state wasn't taken as a start. The search for starts, in HSE06 or r²SCAN, met a state well under its own lowest Cd_Ga–v_Ga(+1), at this charge or another, in which the host had rearranged further or another defect had formed. That state wasn't taken as a start.", "HSE06": 0.51, "DD-r²SCAN": 0.81, "HISS": 0.99, "r²SCAN": -0.03}, {"member": "Cd_Ga–v_N", "note": "+1 is never the stable charge.", "HSE06": 0.68, "DD-r²SCAN": 0.88, "HISS": 1.12, "r²SCAN": 0.06}, {"member": "Cd_Ga–P_N", "note": "+2 is never the stable charge. +1 is never the stable charge. Its own record has further notes. It's outside the gap in r²SCAN. The search for starts, in HSE06 or r²SCAN, met a state well under its own lowest Cd_Ga–P_N(+2), at this charge or another, in which the host had rearranged further or another defect had formed. That state wasn't taken as a start.", "HSE06": 0.04, "DD-r²SCAN": 0.25, "HISS": 0.28, "r²SCAN": -0.34}], "agreement": {"margin": 0.03, "all methods": {"on_each_member's_sign": {"agree": 1, "disagree": 1, "too_close_to_tell": 1}, "on_each_pair's_order": {"agree": 3, "disagree": 0}}, "DD-r²SCAN against HSE06": {"on_each_member's_sign": {"agree": 3, "disagree": 0}, "on_each_pair's_order": {"agree": 3, "disagree": 0}, "mean_difference": 0.237, "mean_absolute_difference_as_percent_of_the_mean_size": 57.7, "mean_absolute_difference_in_changes_between_members_as_percent_of_their_mean_size": 15.6}, "HISS against HSE06": {"on_each_member's_sign": {"agree": 3, "disagree": 0}, "on_each_pair's_order": {"agree": 3, "disagree": 0}, "mean_difference": 0.387, "mean_absolute_difference_as_percent_of_the_mean_size": 94.3, "mean_absolute_difference_in_changes_between_members_as_percent_of_their_mean_size": 37.5}, "r²SCAN against HSE06": {"on_each_member's_sign": {"agree": 1, "disagree": 1, "too_close_to_tell": 1}, "on_each_pair's_order": {"agree": 3, "disagree": 0}, "mean_difference": -0.513, "mean_absolute_difference_as_percent_of_the_mean_size": 125.2, "mean_absolute_difference_in_changes_between_members_as_percent_of_their_mean_size": 37.5}}}, {"quantity": "the mean of the two charges' relaxation energies, in eV", "methods_and_checks": ["DFT, in supercells of 120 to 224 sites, with the screened hybrid HSE06, r²SCAN with 1/ε∞ of exact exchange (DD-r²SCAN), the middle-range hybrid HISS and plain r²SCAN. Each has its own band edges and its own curves, along the line between the two charges' minima. A small v is a vacancy. These missed their lab check: 20 in HSE06, mostly in GaN, were too large by 0.17 eV on average (53% of their mean), as an offset and not a factor, though changes within a host were good to 28%."], "members": [{"member": "Cd_Ga–v_Ga", "note": "Its own record has further notes. r²SCAN's rests on an extended curve.", "HSE06": 0.65, "DD-r²SCAN": 0.69, "HISS": 0.76, "r²SCAN": 0.46}, {"member": "Cd_Ga–v_N", "note": "+1 is never the stable charge.", "HSE06": 0.86, "DD-r²SCAN": 0.87, "HISS": 0.94, "r²SCAN": 0.75}, {"member": "Cd_Ga–P_N", "note": "+2 is never the stable charge. +1 is never the stable charge. Its own record has further notes. r²SCAN's rests on an extended curve.", "HSE06": 0.51, "DD-r²SCAN": 0.54, "HISS": 0.64, "r²SCAN": 0.3}], "agreement": {"margin": 0.03, "all methods": {"on_each_member's_sign": {"agree": 3, "disagree": 0}, "on_each_pair's_order": {"agree": 3, "disagree": 0}}, "DD-r²SCAN against HSE06": {"on_each_member's_sign": {"agree": 3, "disagree": 0}, "on_each_pair's_order": {"agree": 3, "disagree": 0}, "mean_difference": 0.0267, "mean_absolute_difference_as_percent_of_the_mean_size": 4.0, "mean_absolute_difference_in_changes_between_members_as_percent_of_their_mean_size": 8.6}, "HISS against HSE06": {"on_each_member's_sign": {"agree": 3, "disagree": 0}, "on_each_pair's_order": {"agree": 3, "disagree": 0}, "mean_difference": 0.107, "mean_absolute_difference_as_percent_of_the_mean_size": 15.8, "mean_absolute_difference_in_changes_between_members_as_percent_of_their_mean_size": 14.3}, "r²SCAN against HSE06": {"on_each_member's_sign": {"agree": 3, "disagree": 0}, "on_each_pair's_order": {"agree": 3, "disagree": 0}, "mean_difference": -0.17, "mean_absolute_difference_as_percent_of_the_mean_size": 25.2, "mean_absolute_difference_in_changes_between_members_as_percent_of_their_mean_size": 28.6}}}, {"quantity": "the classical barrier to capturing an electron, in eV, where the level is in the gap and the curves give one under 2.5", "methods_and_checks": ["DFT, in supercells of 120 to 224 sites, with the screened hybrid HSE06, r²SCAN with 1/ε∞ of exact exchange (DD-r²SCAN), the middle-range hybrid HISS and plain r²SCAN. Each has its own band edges and its own curves, along the line between the two charges' minima. A small v is a vacancy. These missed their lab check: half of 16 in HSE06 were 0.12 to 2.3 eV where the measured activation energy is under 0.09, so a high one doesn't show that the real capture is slow."], "members": [{"member": "Cd_Ga–v_Ga", "note": "Its own record has further notes. HSE06's is 1.6 to over 2.5, by where the extension begins. DD-r²SCAN's and HISS's rest on an extended curve. In HSE06 the range of the electron's barrier includes an extension from a point at which two orbitals seem to mix, which tends to be too high."}, {"member": "Cd_Ga–v_N", "note": "+1 is never the stable charge. DD-r²SCAN's and HISS's rest on an extended curve."}, {"member": "Cd_Ga–P_N", "note": "+2 is never the stable charge. +1 is never the stable charge. Its own record has further notes. HSE06's is over 2.5."}]}, {"quantity": "the classical barrier to capturing a hole, in eV, where the level is in the gap and the curves give one under 2.5", "methods_and_checks": ["DFT, in supercells of 120 to 224 sites, with the screened hybrid HSE06, r²SCAN with 1/ε∞ of exact exchange (DD-r²SCAN), the middle-range hybrid HISS and plain r²SCAN. Each has its own band edges and its own curves, along the line between the two charges' minima. A small v is a vacancy. These missed their lab check: half of 16 in HSE06 were 0.12 to 2.3 eV where the measured activation energy is under 0.09, so a high one doesn't show that the real capture is slow."], "members": [{"member": "Cd_Ga–v_Ga", "note": "Its own record has further notes. DD-r²SCAN's rests on an extended curve.", "HSE06": 0.01, "DD-r²SCAN": 0.0, "HISS": 0.02}, {"member": "Cd_Ga–v_N", "note": "+1 is never the stable charge.", "HSE06": 0.01, "DD-r²SCAN": 0.0, "HISS": 0.02}, {"member": "Cd_Ga–P_N", "note": "+2 is never the stable charge. +1 is never the stable charge. Its own record has further notes.", "DD-r²SCAN": 0.04, "HISS": 0.05}]}]}